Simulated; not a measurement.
{"step": "AlH3Cl* + CoCl* → AlH2Cl* + CoHCl*", "face": "CoAl(110)", "about": "Part of a network of reactions for the thermal atomic layer deposition of CoAl on itself. The slab was cut from the crystal at rev-vdW-DF2's lattice (a = 2.839 Å), and is 6.2 Å thick, with its lowest 50% of atoms held and Al and Co outermost. It's the face that NiAl and RhAl have lowest in rev-vdW-DF2, and its surface energy is 5% above that of CoAl's own lowest, (210), at the middle of the film's range of chemical potentials. In rev-vdW-DF2's tests of this slab with Cl, CO and an adatom, a finer k-mesh than the energies' moved an energy of adsorption by up to 0.02 eV (0.8%), a wider cell (where the site was the same) by 0.006 eV (0.3%), and more held layers by 0.04 eV (1.9%), where the percentages are of those energies' mean size. The clean slab has no moment in rev-vdW-DF2, but r²SCAN+rVV10 has a magnetic state that is 41 meV an atom lower, which isn't used.", "method": "Plane-wave PAW DFT in our DFT code. rev-vdW-DF2 made the structures and vibrations, from starts that learned potentials proposed, and r²SCAN+rVV10, optB88-vdW and RPBE are single points on those structures. optB88-vdW is close kin to rev-vdW-DF2, so their agreement shows little, and RPBE has no dispersion, so it binds large fragments too weakly. A star marks what is adsorbed. Each fragment is alone in its cell on a clean face, where a film that grows is crowded and rough. Energies are electronic, with no zero-point energy unless they say so. The slab is Al32Co32, with its lowest 32 atoms held, in a cell of 0.91 nm² by 22.5 Å, with a dipole correction. Its k-mesh is 2×2 shifted for structures and 3×3 shifted for energies, which are extrapolated from a Gaussian smearing of 0.2 eV. Each energy had a search for lower electronic states. rev-vdW-DF2's also tested for a magnet, and the other methods have spin only where it found one. Wavenumbers are with the slab held still, so by the reduced mass the stretch of a bond to one of its atoms is too low, by up to about half where that atom is much the lighter. Reactants and products are each at their lowest found, and apart, from runs that aren't among those timed here. Atoms count as bonded within 1.22 times the sum of their covalent radii plus 0.1 Å, and hollows of different stacking aren't told apart.", "search": "The learned potential PET-MAD began 36 scans and 80 guesses with the bonds half made, and refined the lowest, which it also tried at 24 other places. Another learned potential climbed from 32 copies of the lowest tops. DFT tried 3 of the lowest paths, and a lower one may exist. Moves between sites and conformers are taken to be faster than the step. One calculator jumped between all these structures, which is the likely cause of any warning on its trajectory's energy.", "known_errors": ["Against 15 barriers of small molecules on Ru, Rh, Ir and NiAl, derived from measurements (three are those of functionals that match molecular beams, one of them RPBE), the mean absolute error was 0.41 eV (46% of the mean size) in rev-vdW-DF2, 0.50 (55%) in r²SCAN+rVV10, 0.35 (39%) in optB88-vdW and 0.16 (18%) in RPBE. On average rev-vdW-DF2 put the 7 from the gas 0.56 eV (77%) too low, the 5 splittings on the surface 0.29 eV (31%) too low and the 3 recombinations 0.28 eV (22%) too high. In rev-vdW-DF2, 29 differences between them of over 0.2 eV (0.87 on average) were 58% off, and 86% had the right sign. So rev-vdW-DF2 missed our pass mark (0.2 eV and 25%, with differences under 50% off and 85% right in sign). RPBE met it. Trends between faces are barely tested. No measured case had a halogen, a precursor or a large ligand, or was on Mo or a silicide.", "In all 26 whole reactions that were checked against tabulated enthalpies (of metal halides, carbonyls and RuO₄), all four methods put the way from the gaseous precursor to the film too far uphill, by a mean 1.6 to 1.9 eV a molecule (47% to 57% of the mean size). Their spread doesn't show this error, and how it's shared among the steps is unknown.", "A random 162 steps were searched again on PET-MAD alone, about three times as hard and from another seed. In rev-vdW-DF2 its top was over 0.1 eV lower (about 14% of a typical barrier) in 24, and that much higher in 11. Only 10 of the lower ones were converged saddles that lead to the products, and those were at most 0.5 eV lower.", "As a test of the program alone, VASP made r²SCAN+rVV10 single points on the same structures for 1099 steps of smaller fragments without spin. Its barriers differed from our DFT code's by a mean 0.004 eV (0.6% of their mean size), and by at most 0.03."], "outcome": "The top is a saddle that was converged on DFT's forces, with a negative curvature along its mode. DFT relaxations from its two sides gave the structures before and after it. Those could stop at 0.05 eV/Å, so either may be a shelf and no true minimum.", "top_above_the_reactants_eV": {"r²SCAN+rVV10": 1.48, "RPBE": 1.34}, "reaction_energy_eV": {"rev-vdW-DF2": -0.52, "r²SCAN+rVV10": -0.64, "optB88-vdW": -0.42, "RPBE": -0.59, "range": "0.22 eV, 41% of their mean size (0.22 eV without RPBE)", "signs": "agree"}, "rates": {"about": "By transition-state theory, at kT/h over the highest in free energy of the top and the two sides, with no tunnelling, diffusion or count of equivalent paths. Where two fragments meet, a constant is per site, and is to be multiplied by both coverages. The adsorbate's atoms vibrate harmonically on a rigid slab, with imaginary modes and those under 50 cm⁻¹ raised to that, which understates the entropy of what is loosely bound.", "°C": [200, 300, 400], "forward": {"rev-vdW-DF2_zero_point_change_to_the_top_eV": -0.05, "rev-vdW-DF2_prefactor_over_the_top_at_300_°C_per_s": "1.4e+13", "log10_rate_constant_per_s": {"rev-vdW-DF2": [-1.6, 1.0, 2.8], "r²SCAN+rVV10": [-2.1, 0.5, 2.4], "optB88-vdW": [-1.5, 1.0, 2.9], "RPBE": [-0.6, 1.8, 3.5], "range": [1.5, 1.3, 1.1], "range_without_RPBE": [0.6, 0.5, 0.5]}}, "backward": {"rev-vdW-DF2_zero_point_change_to_the_top_eV": -0.01, "rev-vdW-DF2_prefactor_over_the_top_at_300_°C_per_s": "3.3e+12", "log10_rate_constant_per_s": {"rev-vdW-DF2": [-8.1, -4.5, -2.0], "r²SCAN+rVV10": [-9.9, -6.0, -3.3], "optB88-vdW": [-7.0, -3.6, -1.2], "RPBE": [-7.8, -4.3, -1.8], "range": [2.9, 2.4, 2.1], "range_without_RPBE": [2.9, 2.4, 2.1]}}}, "in_rev-vdW-DF2": {"apart": {"AlH3Cl*": "Al to 2 Al and 2 Co; Cl to 1 Al; H to 1 Co (×2)", "CoCl*": "Co to 2 Al and 2 Co", "AlH2Cl*": "Al to 2 Al and 2 Co; H to 1 Co (×2)", "CoHCl*": "Co to 2 Al and 2 Co; H to 1 Co"}, "along_the_path": {"before": {"eV_against_the_top_on_the_structures_mesh": -1.4, "parting_Al1–H4_Å": 1.98, "forming_H4–Co6_Å": 3.79, "bonded": "Al to 2 Al and 2 Co; H to 1 Al; H to 1 Co (×2); Co to 2 Al and 2 Co"}, "top": {"eV_against_the_top_on_the_structures_mesh": 0.0, "parting_Al1–H4_Å": 2.75, "forming_H4–Co6_Å": 1.98, "bonded": "Al to 2 Al and 2 Co; H to 1 Al (×2); H to 1 Co; Co to 2 Al and 2 Co"}, "after": {"eV_against_the_top_on_the_structures_mesh": -0.68, "parting_Al1–H4_Å": 3.54, "forming_H4–Co6_Å": 1.54, "bonded": "Al to 2 Al and 2 Co; H to 1 Al (×2); H to 1 Co; Co to 2 Al and 2 Co; Cl to 1 Al"}}, "at_the_top": {"bonds_to_the_slab_Å": {"Al1–Co(s)": [2.39, 2.46], "Al1–Al(s)": [2.6, 2.93], "H3–Al(s)": [1.81], "H4–Al(s)": [1.73], "H5–Co(s)": [1.54], "Co6–Co(s)": [2.26, 2.36], "Co6–Al(s)": [2.43, 2.91]}, "own_bonds_Å": {"Al1–Cl2": 2.1, "Al1–H3": 1.73, "Al1–H5": 1.96, "Co6–Cl7": 2.09}, "bader_charge_e": -0.72, "bader_charges_e": {"Al1": 1.99, "Cl2": -0.79, "H3": -0.8, "H4": -0.46, "H5": -0.39, "Co6": 0.2, "Cl7": -0.48}, "work_function_eV": {"clean": 5.0, "with_it": 5.99}, "d_band_centre_of_the_bonded_atoms_when_clean_eV": -0.72, "moment_of_the_cell_μB": 3.04, "largest_move_of_a_slab_atom_Å": 0.17, "wavenumbers_cm-1": "951i 25 29 48 50 98 139 163 166 181 217 304 425 437 553 648 700 1076 1306 1386 1747"}}, "doubts": ["Some of these results are doubtful; see the notes after them."], "notes_on_the_results": {"doubts": ["CoCl* has a moment, but r²SCAN+rVV10 would make the whole slab a magnet. So that method ran without spin, and its energy includes rev-vdW-DF2's change with spin, of -0.49 eV.", "CoCl* had the program's warning on its electronic state: lower energy magnetic state.", "CoHCl* has a moment, but r²SCAN+rVV10 would make the whole slab a magnet. So that method ran without spin, and its energy includes rev-vdW-DF2's change with spin, of -0.54 eV.", "CoHCl* had the program's warning on its electronic state: unconfirmed state.", "The top has a moment, but r²SCAN+rVV10 would make the whole slab a magnet. So that method ran without spin, and its energy includes rev-vdW-DF2's change with spin, of -0.43 eV."]}, "run_times": ["a search for a fragment's poses with the learned potential PET-MAD (69 atoms): 280 s on 16 vCPUs (AMD EPYC).", "a search for a step's saddles with the learned potential PET-MAD (71 atoms): 2,065 s on 16 vCPUs (AMD EPYC).", "rev-vdW-DF2 search for a saddle and its ends in our DFT code, with the learned potential PET-MAD choosing the steps, 2 runs (71 atoms): 388 to 2,062 s each on 16 vCPUs (AMD EPYC).", "rev-vdW-DF2 relaxation of a slab in our DFT code (64 atoms): 17 s on 16 vCPUs (AMD EPYC).", "rev-vdW-DF2 single point on a slab in our DFT code, with a search for lower electronic states, 4 runs (64 to 71 atoms): 11 to 559 s each on 16 vCPUs (AMD EPYC).", "r²SCAN+rVV10 single point on a slab in our DFT code, with a search for lower electronic states, 2 runs (64 to 71 atoms): 62 to 89 s each on 16 vCPUs (AMD EPYC).", "optB88-vdW single point on a slab in our DFT code, with a search for lower electronic states, 2 runs (64 to 71 atoms): 23 to 393 s each on 16 vCPUs (AMD EPYC).", "RPBE single point on a slab in our DFT code, with a search for lower electronic states, 2 runs (64 to 71 atoms): 15 to 446 s each on 16 vCPUs (AMD EPYC).", "searches for saddles and their ends with a learned potential, and not DFT (71 atoms): 20 s on one shared H100.", "rev-vdW-DF2 force constants of an adsorbate by finite differences in our DFT code, 2 runs (71 atoms): 413 to 433 s each on 16 vCPUs (AMD EPYC)."]}